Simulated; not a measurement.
{"formula": "Cs3Li2ScBr8", "space_group": "P-3m1", "property": "relaxed structure and formation energy", "method": {"name": "r²SCAN+rVV10", "program": "dft"}, "notes": ["A learned potential took the relaxation's first steps, and DFT finished it. No distortion of lower symmetry was looked for, except any that an order of spins or orbitals brings, so the crystal may be unstable against one.", "The hull is built from a list of measured and predicted phases of these elements, in the same method. Most of those were relaxed by a learned potential and then loosely by DFT, which in a few left the potential's cell as it was.", "In our tests the cohesive energies of 22 transition metals missed by 0.4 eV per atom on average, and a compound carries its elements' errors in proportion.", "A label such as Cs1 counts that element's sites, in the structure's order.", "The formation energy is relative to bcc Cs, bcc Li, hcp Sc (ferromagnetic in r²SCAN+rVV10, unlike the real metal; the moments lower that metal by about 40 meV per Sc atom) and solid Br₂.", "Our list of phases has no other structure of this formula, so none was compared.", "The gap of a halide in r²SCAN+rVV10 is typically 25 to 35% too narrow, by our tests."], "values": {"formation_energy_eV_per_atom": -1.916, "energy_above_hull_meV_per_atom": 75, "cohesive_energy_eV_per_atom": 3.46, "band_gap_eV": 2.55, "gap_is_direct": false, "least_direct_gap_eV": 2.62, "density_g_per_cm3": 3.74, "volume_Å3_per_atom": 34.75, "magnetic_order": "none", "dimensions_of_bonding": 3, "is_polar": false, "nearest_neighbours_Å": {"Li–Br": 2.32, "Sc–Br": 2.64, "Cs–Br": 3.35}, "neighbours": {"Cs1": "12 Br (6 at 3.97 and 6 at 4.35 Å)", "Cs2": "10 Br (1 at 3.35, 3 at 3.72 and 6 at 3.77 Å)", "Li": "4 Br (1 at 2.32 and 3 at 2.57 Å) [LiBr₄ tetrahedron, uneven bonds, angles 98 to 119°]", "Sc": "6 Br at 2.64 Å [ScBr₆ octahedron]", "Br1": "1 Li at 2.32 Å and 4 Cs (1 at 3.35 and 3 at 4.35 Å)", "Br2": "1 Li at 2.57 Å, 1 Sc at 2.64 Å and 4 Cs (1 at 3.72, 2 at 3.77 and 1 at 3.97 Å)"}, "lowest_mixture_of_other_formulas": [{"formula": "Cs2LiScBr6", "space_group": "R-3m", "share_of_atoms": 0.714, "formation_energy_eV_per_atom": -2.027, "structure_is_by_analogy": true}, {"formula": "Cs3Li2Br5", "space_group": "Imm2", "share_of_atoms": 0.238, "formation_energy_eV_per_atom": -1.931, "structure_is_from": "the Materials Project"}, {"formula": "LiBr", "space_group": "Fm-3m", "share_of_atoms": 0.048, "formation_energy_eV_per_atom": -1.736, "structure_is_from": "the Materials Project"}], "energy_above_that_mixture_meV_per_atom": 75}, "structure": {"cell": {"a": 7.532, "c": 9.902}, "sites": [["Cs", "1a", 0, 0, 0], ["Cs", "2d", "1/3", "2/3", 0.3604], ["Li", "2d", "1/3", "2/3", 0.7872], ["Sc", "1b", 0, 0, 0.5], ["Br", "2d", "1/3", "2/3", 0.0218], ["Br", "6i", 0.1617, 0.8383, 0.6602]], "relaxed_in": "r²SCAN+rVV10", "before_relaxation": {"source": "a calculated one from the Alexandria database", "space_group": "P-3m1", "cell": {"a": 7.745, "c": 10.134}, "sites": [["Cs", "1a", 0, 0, 0], ["Cs", "2d", "1/3", "2/3", 0.3478], ["Li", "2d", "1/3", "2/3", 0.7772], ["Sc", "1b", 0, 0, 0.5], ["Br", "2d", "1/3", "2/3", 0.01], ["Br", "6i", 0.1604, 0.8396, 0.6557]]}}, "notes_on_the_results": {"notes": ["Through its 4 Br, Li shares corners with 3 Sc. Through its 6 Br, Sc shares corners with 6 Li. That count leaves out Cs.", "No moments survive from a start with parallel spins.", "The band gap is indirect, from K to Γ. The least direct gap lies at M."], "on_the_method": {"known_error": "On compounds with a large volume per atom in our tests, it missed measured formation enthalpies by 0.06 eV per atom and volumes by 1.7% on average. Its competing phases and elements may have used any of our builds. Put on one zero, their energies agreed within 0.13 meV per atom in nine of ten, but about one magnetic run in fifty ended in another state."}}, "run_times": {"relaxation_and_ground_state": ["The learned potential PET-MAD, first guess at the structure, which DFT may not use (14 atoms): 14 s on 4 vCPUs (Intel Xeon).", "r²SCAN+rVV10 single point, 2 runs (14 atoms): 19 s (18 k-points, spin-polarised) and 21 s (100 k-points) on 4 vCPUs (Intel Xeon).", "r²SCAN+rVV10 relaxation (14 atoms, 18 k-points, 6 steps): 17 s on 4 vCPUs (Intel Xeon).", "r²SCAN+rVV10 single point with band energies (14 atoms, 18 k-points, bands at 25 k-points): 7 s on 16 vCPUs (Intel Xeon).", "r²SCAN+rVV10 single point with band energies (14 atoms, 18 k-points, bands at 16 k-points): 20 s on 4 vCPUs (Intel Xeon).", "Together these used 7.9 vCPU-minutes."]}}